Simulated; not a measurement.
{"formula": "Ce6Pd13Cd4", "space_group": "Im-3m", "property": "Bader charges", "method": {"name": "r²SCAN, with Bader's analysis of the density", "program": "our DFT code", "known_error": "In our tests on over 100 crystals, our DFT code's and VASP's mean charges of an element differed by 0.01 e in the median, and by about 0.3 e at most, in perchlorates, where our DFT code's match a calculation with all the electrons."}, "notes": ["Sites are numbered by element in the order of the structure's list, and are given only where an element's atoms differ by 0.05 e or more.", "A Bader charge is not an oxidation state: in a salt it's usually smaller, and in an alloy it also counts how the atoms share the space.", "Our own script averages the atoms' charges, and gives any maximum of the density on a bond between two like atoms of a non-metal or metalloid to those atoms.", "The remaining notes are on the crystal's structure and ground state.", "r²SCAN leaves the 4f electron of trivalent Ce at the Fermi level, which can make an insulator a metal. A partly filled 4f shell has several states in r²SCAN, and a calculation can end in one that is up to 0.1 eV per atom above the lowest.", "r²SCAN can give a metal moments that are too large, or that the real one lacks, and can choose the wrong order."], "caution": "Some of these results are doubtful; see the notes after them.", "values": {"mean_charges_e": null}, "structure": {"cell": {"a": 9.825}, "sites": [["Ce", "12e", 0.3035, 0, 0], ["Pd", "2a", 0, 0, 0], ["Pd", "24h", 0, 0.3425, 0.3425], ["Cd", "8c", 0.25, 0.25, 0.25]], "relaxed_in": "r²SCAN", "starting_structure": "a calculated one from the Materials Project"}, "ground_state": {"method": "r²SCAN", "program": "our DFT code", "energy_above_hull_meV_per_atom": 2, "magnetic_order": "antiferromagnetic", "kind_of_order_is_decided_in_this_method": false}, "notes_on_the_results": {"notes": ["A run for this analysis departs from the ground state's: a moment differs by 1.92 μB. So one of the two isn't converged, or they are in different states. For that reason its figures, which follow, don't count as the crystal's values.", "Bader charges, in e, as each element's mean: Ce +1.47, Pd −0.69 and Cd +0.04.", "Where an element's atoms differ, their charges by site are: Pd1 −1.71 and Pd2 −0.61.", "The atoms' regions have mean volumes, in Å³, of: Ce 21.1, Pd 20.4 and Cd 20.7.", "The remaining notes are on the crystal's structure and ground state.", "The magnetic order is undecided, since the lowest states are too close to rank with confidence.", "In its magnetic order, a distortion strains the crystal by up to 0.2%, which is averaged out in the structure that is given."]}, "run_times": {"this_property": ["Our DFT code, r²SCAN single point with Bader charges (46 atoms, 96 k-points, spin-polarised): 75 min on 32 vCPUs (Intel Xeon)."]}}